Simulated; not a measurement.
{"formula": "Pb2ZrTiO6", "space_group": "R3m", "property": "point defect", "of": {"defect": "Sn on Ti's site"}, "method": {"name": "HSE06 supercell at one k-point, with the atoms relaxed from where r²SCAN left them after a search in PBEsol, and corrected for its size, with r²SCAN's changes of energy in a larger supercell of 130 atoms", "program": "VASP 6.6.1, with our DFT code for the band gap and the permittivities, and pydefect 0.10.1 for the correction", "known_error": "This sort of defect wasn't checked systematically, but donors' levels deeper than 0.1 eV were 0.3 eV from measured ones on average, and anion vacancies' 0.5 eV; it binds localised holes less deeply than our study in r²SCAN, by up to 2 eV in the widest gaps; those tests had no larger supercell and no relaxation in the hybrid. This method failed a later check on impurities of many sorts, though it would have passed without the cases in Ge. It missed 11 of 52 measured levels, and we allowed at most a fifth. With each missed one put at a band edge, it was off by 17% of the gap on average, and a guess of mid-gap by 24%. That leaves out 54 more, which it hadn't settled or hadn't been run for. Of the 33 in hosts other than Ge it missed 2, and was off by 9%, against that guess's 24%."}, "notes": ["Charges from +2 to −2 were calculated, in a supercell of 60 atoms whose images lie 10.0 Å apart. There, at one mean-value k-point, away from Γ, VASP relaxed 24 defect structures with PBEsol, and then, with r²SCAN, the best at each charge that the defect held. A relaxation stops, often at its first step in the second functional, once it is predicted to gain under 4 meV more in the first or 8 meV in the second, and that gain is counted. One that runs out of steps may have up to 50 meV left. The size correction (after Kumagai and Oba) uses a static permittivity of 30 to 171 by axis.", "An electron that might trap itself beside it wasn't sought. Only the nearest neighbours are listed, so longer bonds may be left out.", "In such a compound of Pb and Ti, HSE06's gap may be too wide as well as too narrow, and the levels' depths err with it.", "The remaining notes are on the crystal's structure and ground state.", "In a wide-gap oxide of Ti, V, Nb, Ta, Mo or W, the gap in r²SCAN is typically 0 to 15% below the measured edge of absorption, by our tests."], "caution": "The crystal's structure or ground state is in some doubt; see the notes after the results.", "values": {"host_band_gap_eV": 3.9, "stable_charges": [0], "transition_levels": []}, "structure": {"cell": {"a": 5.735, "c": 14.245}, "sites": [["Pb", "3a", 0, 0, 0], ["Pb", "3a", 0, 0, 0.4975], ["Zr", "3a", 0, 0, 0.7296], ["Ti", "3a", 0, 0, 0.2297], ["O", "9b", 0.1667, 0.8333, 0.2936], ["O", "9b", 0.1768, 0.8232, 0.7987]], "relaxed_in": "r²SCAN", "starting_structure": "a calculated one from the Materials Project"}, "ground_state": {"method": "r²SCAN", "program": "our DFT code", "energy_above_hull_meV_per_atom": 31, "magnetic_order": "none"}, "notes_on_the_results": {"notes": ["VASP then relaxed the perfect cell and three of the defect's structures in HSE06, on the same lattice. The perfect cell's atoms moved by up to 0.03 Å, which gained 0.04 eV, and the defect's structures were given the same moves beforehand. The valence-band top is the perfect cell's highest level, moved by r²SCAN's step from its k-point to the true top. The gap of 3.90 eV is HSE06's by our DFT code on r²SCAN's structure, plus the 0.02 eV by which relaxing widened it at the cell's k-point. These values leave out spin–orbit coupling, which narrows the ground state's gap by 0.04 eV.", "With r²SCAN, VASP also relaxed the states that are stable or nearly so in a larger supercell, of 130 atoms whose images lie 12.8 Å apart, and corrected them likewise. That changed their energies by −0.01 eV at +1 and −0.02 eV at 0. HSE06 wasn't run in that cell, and its energies at those charges are given the same changes.", "The defect is neutral at every Fermi level, with no level found in the gap. No positive state was found to be stable in the gap (though the crossing (+1/0) lies only 0.03 eV inside the valence band). No negative state was found to be stable in the gap.", "Counting from the valence-band top, the study from r²SCAN's energies, in HSE06's gap of 3.88 eV on r²SCAN's structure, has (+1/0) at 0.20 eV. That study's energy at a charge of +1 isn't plain r²SCAN's, whose self-interaction tends to spread a carrier. The trapped hole's energy is taken from its orbital, as calculated in the same structure without that carrier.", "At a charge of 0, it has 6 O at 2.02 to 2.08 Å, where Ti had 6 O at 1.88 to 2.10 Å.", "At a charge of +2 it can rearrange, but the best such structure that was found misses being stable by 0.63 eV where it comes nearest: it has 6 O at 1.97 to 2.13 Å, where Ti had 6 O at 1.88 to 2.10 Å, and lies 0.3 Å off the site, and one O atom has moved 1.3 Å off its site, and two O have formed a bond of 1.50 Å.", "The defect's own relaxation in HSE06 gained 0.08 eV at +2, 0.04 eV at +1 and 0.09 eV at 0.", "The functionals r²SCAN, HSE06 and DD-RSH-CAM disagree on whether this defect can turn positive (a donor level): in r²SCAN and DD-RSH-CAM it is stable at a charge of +1 and 0; in HSE06 at 0. A level counts here however deep it is, and needn't dope the crystal. The one level that can be compared is (+1/0): r²SCAN and DD-RSH-CAM put it 5% and 5% of the way up their gaps, and differ by under 1% of the gap. These results aren't independent: each hybrid starts from r²SCAN's structures and spins and tries no other charge, and r²SCAN takes HSE06's band edges.", "The remaining notes are on the crystal's structure and ground state.", "Another structure of this formula, one from the Materials Project in space group P4mm, lies 10 meV per atom below the crystal."]}, "run_times": {"this_property": ["Our DFT code, r²SCAN single point (10 atoms, 4×4×4 k-mesh): 6 s on 4 vCPUs (AMD EPYC).", "Our DFT code, HSE06 single point with band energies (10 atoms, 50 k-points, bands at 3 k-points): 34 s on 16 vCPUs (AMD EPYC).", "Our DFT code, r²SCAN single point with band energies (10 atoms, 5×5×5 k-mesh, bands at 4 k-points): 7 s on 4 vCPUs (AMD EPYC).", "Our DFT code, r²SCAN DFPT Γ-point phonons, permittivity and Born charges with their ground state (10 atoms, 4×4×4 k-mesh, further k-points of its own for the field's response): 17 s on 16 vCPUs (AMD EPYC).", "Our DFT code, r²SCAN DFPT Γ-point phonons with their ground state (10 atoms, 320 k-points): 36 s on 16 vCPUs (AMD EPYC).", "pydefect, finite-size charge corrections, 29 runs: 2 to 3 s each on 4 vCPUs (AMD EPYC), summing to 70 s.", "Its runs, timed or not, include those on the perfect crystal, and the semilocal search for the defect's structures."]}}